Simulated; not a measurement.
{"formula": "Zn4In2O7", "space_group": "P6_3/mmc", "property": "orbital make-up of the electronic states", "method": {"name": "r²SCAN, with Löwdin's projections of the states", "program": "our DFT code", "known_error": "In our tests on 61 crystals, our DFT code and VASP agreed within 0.05 eV on a centre and 1 point on a share nine times in ten, but another choice of orbitals often changes a share by 10 to 60% of itself, and typically moves a centre by 0.1 eV, or by 0.3 for an early metal's d and 0.7 for a metal's p."}, "notes": ["Our DFT code projects the states on free atoms' orbitals, made orthogonal by Löwdin's method, and our own script averages over energy, so counts and shares are approximate.", "A shell's centre is the mean energy of the middle 80% of its filled states, over all its element's atoms, and its marks are the means around their 10% and 90% points. Its count includes its share of the bonds, so a formally empty shell has one too.", "What a shell has below the lowest energy that is counted, as in the 2s bands of N, O and F, is left out, so its count can be short.", "In our tests against measurement (in arXiv:1505.05245 and arXiv:2007.11150), r²SCAN put the d states of Zn and Cd 1.6 to 3.2 eV too high.", "Energies are from the valence-band top, and states are counted down to −12 eV, or −17 for Zn 3d and In 5s. A shell may have gaps between its marks, so its centre is a mean and needn't be a level. Weight in a distant band can pull a mark far out, and the centre too.", "The shares of the highest filled and the lowest empty state are means over any states that are degenerate with them. Those within 0.3 eV can differ, since a flatter band nearby can outweigh that state.", "These states are calculated without spin–orbit coupling, which would split In 5p.", "The remaining notes are on the crystal's structure and ground state.", "The gap of an oxide of Zn, Cd, In or tetravalent Sn in r²SCAN is often half the real one."], "caution": "Some of these results are doubtful; see the notes after them.", "values": {"filled_shells": {"Zn 3d": {"electrons_per_atom": 9.9, "centre_eV": -4.36, "lower_mark_eV": -5.3, "upper_mark_eV": -2.2}, "In 5s": {"electrons_per_atom": 0.5, "centre_eV": -5.16, "lower_mark_eV": -7.0, "upper_mark_eV": -2.9}, "In 5p": {"electrons_per_atom": 0.7, "centre_eV": -3.57, "lower_mark_eV": -5.7, "upper_mark_eV": -1.5}, "O 2p": {"electrons_per_atom": 5.2, "centre_eV": -2.62, "lower_mark_eV": -5.3, "upper_mark_eV": -0.5}}, "shares_within_0.3_eV_of_the_valence_band_top_percent": {"O 2p": 80, "Zn 3d": 17, "the rest": 2}, "shares_within_0.3_eV_of_the_conduction_band_bottom_percent": {"In 5s": 26, "O 2p": 14, "In 5p": 1, "Zn 3d": 1, "the rest": 58}, "shares_of_the_highest_filled_state_percent": {"O 2p": 77, "Zn 3d": 21, "the rest": 2}, "shares_of_the_lowest_empty_state_percent": {"In 5s": 28, "O 2p": 6, "Zn 3d": 1, "the rest": 66}}, "structure": {"cell": {"a": 3.388, "c": 33.008}, "sites": [["Zn", "4e", 0, 0, 0.1665], ["Zn", "4f", "1/3", "2/3", 0.0906], ["In", "2a", 0, 0, 0], ["In", "2c", "1/3", "2/3", 0.25], ["O", "2b", 0, 0, 0.25], ["O", "4e", 0, 0, 0.1071], ["O", "4f", "1/3", "2/3", 0.0314], ["O", "4f", "1/3", "2/3", 0.1836]], "relaxed_in": "r²SCAN", "starting_structure": "a calculated one from the Alexandria database"}, "ground_state": {"method": "r²SCAN", "program": "our DFT code", "energy_above_hull_meV_per_atom": 79, "magnetic_order": "none"}, "notes_on_the_results": {"notes": ["The rest of the states lies in shells that aren't named, such as most elements' outer s, or in no orbital, as between the atoms. At the conduction-band bottom it is so large that the named shells are a poor description. Most metals' empty p shells aren't projected on, so their neighbours' counts and shares take in part of that weight."]}, "run_times": {"this_property": ["Our DFT code, r²SCAN single point with density of states (26 atoms, 243 k-points, 1,083-point k-mesh for the density of states): 29 s on 16 vCPUs (AMD EPYC)."]}}